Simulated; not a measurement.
{"formula": "Rb2TiCl5F", "space_group": "I4mm", "property": "refractive index and optical absorption", "method": {"name": "r²SCAN+rVV10 by independent particles, moved to HSE06's gap, without excitons, local fields, phonons or spin–orbit coupling", "program": "dft", "known_error": "In our tests on 54 crystals with direct gaps over 1.2 eV, it missed the refractive index measured below the gap by 3% on average, while Abbe numbers were about a quarter too high, and absorption near the edge was often only half the measured."}, "notes": ["The onsets share the error of HSE06's gap. We have no test on such crystals, and in our tests on other compounds of early transition metals HSE06 was usually wider than the measured gap, mostly an edge of absorption, by 0.4 to 1.0 eV.", "The remaining notes are on the crystal's structure and ground state.", "The gap of a halide in r²SCAN+rVV10 is typically 25 to 35% too narrow, by our tests."], "values": {"refractive_index_at_long_wavelengths": 1.81, "electronic_permittivity": 3.26, "refractive_index_at_589_nm": 1.87, "refractive_index_at_589_nm_by_polarisation": {"across c": 1.9, "along c": 1.81}, "birefringence_at_long_wavelengths": 0.066, "birefringence_at_589_nm": 0.084, "abbe_number": 16, "onset_of_direct_absorption_at_1_per_μm_eV": 3.61, "onset_above_band_gap_eV": 0.19, "onset_of_direct_absorption_at_10_per_μm_eV": 3.84, "direct_absorption_at_589_nm_per_μm": 0, "efficiency_of_an_ideal_solar_cell_0.5_μm_thick_by_direct_absorption_percent": 0.9}, "structure": {"cell": {"a": 6.95, "c": 9.604}, "sites": [["Rb", "4b", 0, 0.5, 0], ["Ti", "2a", 0, 0, 0.2464], ["Cl", "2a", 0, 0, 0.4921], ["Cl", "8c", 0.2399, 0.2399, 0.2495], ["F", "2a", 0, 0, 0.0571]], "relaxed_in": "r²SCAN+rVV10", "starting_structure": "a calculated one from the Alexandria database"}, "ground_state": {"method": "r²SCAN+rVV10", "program": "dft", "energy_above_hull_meV_per_atom": 17, "magnetic_order": "none"}, "notes_on_the_results": {"notes": ["Every transition is moved up by 1.04 eV, which makes the least direct gap 3.46 eV, as in HSE06. The band gap in HSE06 is 3.42 eV, and without phonons nothing is absorbed between the two.", "The transition across r²SCAN+rVV10's least direct gap, at Γ, is weak: its Kane energy 2|p|²/m is 0.06 eV, as a mean over polarisations (0.09 across c and 0.00 along c). That is summed over the 3 transitions within about 0.03 eV of the lowest. The first transition at that point whose mean Kane energy is 1 eV or more lies 0.51 eV higher.", "Some polarisation reaches 1 per μm at 3.56 eV, and at 3.77 eV all of them do, a spread of 0.21 eV. By axis, it is first reached at 3.56 eV across c and 3.77 eV along c.", "Up to 10 eV, the mean ε₂, smoothed by 0.1 eV, has 5 peaks, of which the lowest in energy and the most prominent are 3.7 at 4.1 eV, 2.0 at 5.0 eV, 2.3 at 6.3 eV and 2.5 at 7.6 eV."]}, "run_times": {"this_property": ["HSE06 single point with band energies (9 atoms, 75 k-points, bands at 4 k-points): 13 s on 16 vCPUs (AMD EPYC).", "r²SCAN+rVV10 single point with independent-particle optics (9 atoms, 75 k-points, 84 bands, k·p interpolation between the k-points): 28 s on 4 vCPUs (AMD EPYC).", "r²SCAN+rVV10 single point with independent-particle optics (9 atoms, 75 k-points, 1 k-point for the optics, 22 empty bands): 19 s on 4 vCPUs (AMD EPYC).", "Together these used 6.6 vCPU-minutes."]}}